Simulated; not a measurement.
{"material": "amorphous SiO₂/largely crystalline HfO₂ with an oxide layer of 75% Sr and 25% Li", "family": "dipole layers between amorphous silica and largely crystalline hafnia", "design": {"dopant": "Sr", "codopant": "Li", "share": 25}, "added_cations_1e14_per_cm2": {"Li": 1.81, "Sr": 5.44}, "method": "Learned potentials made this structure. NEP89 quenched the two films, and PET-MAD relaxed them, and then, with every mass set to 25 u, melted the middle of the stack at 5000 K, held it at 3200 K for 4.5 ps, cooled it to 1400 K in 9 ps and then to 100 K, and relaxed it. r²SCAN at 500 eV (PAW, Γ point, dipole correction) then relaxed it for up to 12 steps, towards 0.12 eV/Å. Atoms tagged 0 stayed where the potentials put them, and those tagged 2 moved as one body. The undoped stacks' and crystalline oxides' values were calculated beforehand in the DFT code, with the same PAW files. A threshold shift is the vacuum step of a blank, which is the same stack with a layer of HfO₂, less this stack's.", "check_against_measurements": "This method missed its check: for six elements, differences between mean shifts were 0.32 V off, where 0.25 was allowed and predicting no change gives 0.44. That supports a large change's direction, and not its size. The other quantities are unchecked. No measured shift was compared for Li. Measured with Sr alone, in other stacks: the most negative of five caps of unknown dose (Kirsch et al., Applied Physics Letters, 2008), whose shifts were 0.25 to 0.6 V in size (Sivasubramani et al., VLSI Symposium 2007).", "limits": "There is no silicon channel, gate metal or fixed charge, and the layer was put at the interface by hand. The potentials have no explicit long-range electrostatics. PET-MAD's energies favour large dipoles more than r²SCAN's do, so it probably exaggerates differences between layers. The slab's free faces can set its gap. The melt's height is fixed by an assumed volume for each oxide, which the added thickness mostly repeats.", "note": "This is one small glass. Its step scatters from glass to glass by 0.6 to 1.2 V, depending on the layer, so only the mean of many is a prediction. A state's shares are as the DFT code divides it among the atoms, and another division would give other shares.", "zero_of_the_shifts": "The blank only adds HfO₂ to HfO₂, which should shift nothing, yet its vacuum step lies 0.26 ± 0.05 V from that of the stack with no layer, for an unknown cause. So the zero of these shifts is unsure by about that much, and those from the blank were mostly more negative than the measured ones.", "threshold_shift_of_all_cells_V": {"mean": -1.219, "standard_error": 0.075, "cells": 128, "mean_from_the_stack_with_no_layer": -0.954}, "r2SCAN": {"vacuum_step_hafnia_less_silica_eV": 0.475, "slab_gap_eV": 3.44, "highest_filled_state_shares": {"O": 0.93, "Si": 0.0, "Hf": 0.04, "Sr": 0.03, "Li": 0.0}, "lowest_empty_state_shares": {"O": 0.68, "Si": 0.26, "Hf": 0.0, "Sr": 0.04, "Li": 0.02}, "threshold_shift_V": -2.152, "largest_force_left_eV_per_angstrom": 0.092, "dopants": {"Li": {"effective_coordination_number": 2.66, "oxygen_bond_angstrom": 1.893, "share_of_its_oxygens_on_Si": 0.33, "share_of_its_oxygens_on_Hf": 0.67}, "Sr": {"effective_coordination_number": 4.43, "oxygen_bond_angstrom": 2.514, "share_of_its_oxygens_on_Si": 0.65, "share_of_its_oxygens_on_Hf": 0.5}}, "Si_O_Si_bridges": 41, "oxygens_on_one_Si": 14, "O_O_bonds": 0}, "structure_from_the_learned_potentials": {"cell_angstrom": [10.5, 10.5, 29.0], "elements": "O O O O Si O O Si Si Si O O Si O O O O Si Si O O O O O Si Si O Si O O O O O Si Si Si O Si Si Si Si O O O O O O Si O O O O O O O O O O Si Si Si O O Si O O Si O O O Si O O O Hf O O Hf O O O Hf O O Hf O Hf Hf O O O O Hf Hf Hf O O O Hf Hf O O O O O O O Hf Hf Hf Hf O O Hf Hf O O O O Hf O O Hf Hf O Hf O Hf O O O Hf O O O O O O Hf O O O O O O Sr Sr O Li Li O Sr O O O Sr Sr O Sr", "tags": "010010111110011101101110100110101000000001110010011010100001000001101110212112121222212221121112211222222211111112221111121121121212121222221211111111111111111", "positions_angstrom": [[6.782, 2.084, 7.583], [8.567, 8.433, 12.3], [2.41, 1.189, 8.38], [6.141, 0.869, 5.343], [2.379, 3.548, 15.45], [6.708, 7.78, 6.612], [6.839, 4.267, 11.875], [0.095, 0.656, 11.516], [9.361, 6.336, 9.239], [7.705, 4.466, 15.874], [3.83, 3.226, 14.829], [4.824, 8.987, 5.464], [7.979, 6.825, 7.03], [5.632, 0.901, 12.652], [5.373, 5.597, 9.929], [10.074, 7.269, 10.358], [10.348, 5.186, 8.265], [2.592, 0.347, 9.822], [6.756, 5.454, 10.828], [9.706, 1.882, 7.986], [1.5, 1.116, 10.774], [6.289, 9.381, 11.115], [8.203, 5.472, 9.997], [5.014, 4.557, 7.78], [5.53, 0.352, 11.171], [10.426, 5.354, 6.65], [1.465, 5.712, 6.198], [2.112, 6.741, 12.475], [2.167, 9.351, 9.391], [2.702, 5.34, 8.476], [6.65, 4.003, 17.067], [10.083, 3.88, 6.093], [10.07, 1.515, 12.721], [9.359, 0.531, 8.82], [7.016, 2.098, 5.97], [4.957, 0.007, 6.072], [5.346, 5.989, 5.522], [6.513, 0.741, 8.44], [1.21, 9.049, 8.104], [5.143, 7.518, 6.131], [9.977, 2.309, 6.439], [6.604, 6.817, 11.727], [0.286, 9.544, 11.738], [2.459, 5.092, 12.739], [9.336, 6.486, 6.154], [7.905, 10.429, 8.459], [3.933, 0.218, 10.703], [2.366, 6.455, 7.349], [0.948, 1.643, 6.104], [6.307, 8.666, 13.655], [6.136, 1.209, 9.929], [7.331, 5.355, 7.219], [0.498, 7.13, 12.753], [8.602, 1.874, 5.63], [3.434, 4.014, 10.333], [1.222, 7.476, 7.894], [6.362, 3.542, 5.57], [3.753, 7.246, 6.995], [2.174, 0.802, 6.784], [6.891, 8.312, 12.217], [5.979, 4.816, 6.5], [10.334, 9.829, 8.379], [5.356, 10.391, 7.669], [4.13, 4.898, 9.097], [1.809, 9.721, 6.756], [2.398, 5.014, 16.193], [2.168, 4.773, 11.1], [3.577, 0.885, 5.964], [9.454, 0.911, 10.359], [2.198, 6.424, 10.839], [10.078, 8.077, 11.776], [8.545, 7.534, 8.35], [7.609, 5.583, 21.83], [9.039, 4.15, 19.416], [2.357, 6.702, 22.127], [4.292, 6.93, 17.817], [0.947, 3.534, 14.568], [9.359, 1.45, 22.128], [2.488, 6.934, 19.894], [7.607, 8.109, 21.638], [0.593, 10.068, 17.733], [4.107, 4.118, 23.227], [4.099, 2.861, 21.644], [5.858, 8.074, 23.59], [2.357, 1.453, 22.128], [9.305, 9.517, 19.574], [5.859, 6.7, 22.122], [4.106, 9.367, 23.225], [2.36, 5.268, 23.657], [1.865, 2.32, 16.505], [9.323, 1.684, 20.128], [0.604, 8.108, 21.64], [7.76, 8.206, 19.368], [2.48, 0.478, 17.443], [4.197, 2.746, 19.546], [5.86, 5.266, 23.65], [0.605, 2.859, 21.646], [6.004, 3.988, 19.707], [10.17, 2.674, 15.901], [5.858, 1.451, 22.126], [9.358, 2.823, 23.598], [2.355, 8.075, 23.596], [5.857, 0.015, 23.653], [2.358, 0.017, 23.654], [4.107, 0.336, 21.834], [7.607, 2.858, 21.642], [3.809, 4.45, 18.556], [9.588, 5.732, 18.327], [7.609, 2.674, 19.52], [0.349, 2.864, 19.492], [4.19, 8.184, 19.497], [3.154, 7.66, 13.186], [3.478, 10.295, 15.974], [0.607, 9.364, 23.225], [7.608, 9.363, 23.223], [9.358, 0.013, 23.655], [5.836, 1.574, 20.103], [9.728, 0.818, 15.544], [5.785, 6.779, 20.026], [8.877, 0.084, 17.274], [9.418, 6.954, 19.946], [7.608, 0.334, 21.836], [2.401, 5.859, 18.0], [5.75, 5.453, 18.447], [9.357, 8.072, 23.593], [0.616, 8.674, 19.238], [0.909, 4.632, 18.666], [7.609, 4.117, 23.223], [5.932, 9.116, 18.978], [9.357, 5.266, 23.652], [4.236, 1.442, 18.036], [0.608, 4.115, 23.229], [2.234, 1.997, 19.812], [5.857, 2.826, 23.594], [7.245, 10.425, 15.903], [0.608, 0.332, 21.835], [0.61, 5.581, 21.836], [2.356, 2.825, 23.6], [9.36, 6.7, 22.123], [4.099, 8.111, 21.64], [7.548, 6.393, 18.128], [4.107, 5.585, 21.835], [7.464, 1.311, 18.075], [10.063, 2.144, 17.79], [0.665, 7.119, 17.901], [5.629, 1.799, 16.111], [5.062, 4.935, 13.535], [8.206, 3.14, 14.959], [0.814, 2.834, 9.514], [5.878, 0.397, 18.713], [9.221, 4.746, 16.512], [9.588, 3.934, 12.67], [0.78, 4.036, 10.888], [6.972, 5.625, 15.041], [8.41, 8.639, 17.463], [8.015, 0.479, 13.784], [6.614, 8.077, 16.043], [2.7, 9.492, 19.022], [3.968, 9.777, 13.736]]}, "structure_after_r2SCAN": {"cell_angstrom": [10.5, 10.5, 29.0], "elements": "O O O O Si O O Si Si Si O O Si O O O O Si Si O O O O O Si Si O Si O O O O O Si Si Si O Si Si Si Si O O O O O O Si O O O O O O O O O O Si Si Si O O Si O O Si O O O Si O O O Hf O O Hf O O O Hf O O Hf O Hf Hf O O O O Hf Hf Hf O O O Hf Hf O O O O O O O Hf Hf Hf Hf O O Hf Hf O O O O Hf O O Hf Hf O Hf O Hf O O O Hf O O O O O O Hf O O O O O O Sr Sr O Li Li O Sr O O O Sr Sr O Sr", "tags": "010010111110011101101110100110101000000001110010011010100001000001101110212112121222212221121112211222222211111112221111121121121212121222221211111111111111111", "positions_angstrom": [[6.782, 2.084, 7.583], [8.624, 8.406, 12.31], [2.41, 1.189, 8.38], [6.141, 0.869, 5.343], [2.352, 3.271, 15.435], [6.708, 7.78, 6.612], [6.703, 4.204, 11.759], [0.135, 0.577, 11.509], [9.337, 6.293, 9.241], [7.693, 4.243, 15.698], [3.764, 2.882, 14.764], [4.824, 8.987, 5.464], [7.979, 6.825, 7.03], [5.63, 0.876, 12.652], [5.328, 5.675, 9.894], [10.063, 7.182, 10.373], [10.348, 5.186, 8.265], [2.629, 0.32, 9.813], [6.719, 5.435, 10.774], [9.706, 1.882, 7.986], [1.536, 1.069, 10.77], [6.379, 9.391, 11.098], [8.159, 5.408, 9.92], [5.014, 4.557, 7.78], [5.563, 0.329, 11.172], [10.426, 5.354, 6.65], [1.465, 5.712, 6.198], [2.159, 6.662, 12.475], [2.198, 9.333, 9.363], [2.702, 5.34, 8.476], [6.413, 3.934, 16.695], [10.083, 3.88, 6.093], [10.121, 1.384, 12.744], [9.359, 0.531, 8.82], [7.016, 2.098, 5.97], [4.957, 0.007, 6.072], [5.346, 5.989, 5.522], [6.513, 0.741, 8.44], [1.21, 9.049, 8.104], [5.143, 7.518, 6.131], [9.977, 2.309, 6.439], [6.701, 6.812, 11.632], [0.339, 9.464, 11.64], [2.49, 5.007, 12.737], [9.336, 6.486, 6.154], [7.905, 10.429, 8.459], [3.979, 0.167, 10.661], [2.366, 6.455, 7.349], [0.948, 1.643, 6.104], [6.324, 8.602, 13.605], [6.146, 1.209, 9.927], [7.331, 5.355, 7.219], [0.55, 7.08, 12.747], [8.602, 1.874, 5.63], [3.456, 3.964, 10.298], [1.222, 7.476, 7.894], [6.362, 3.542, 5.57], [3.753, 7.246, 6.995], [2.174, 0.802, 6.784], [6.947, 8.28, 12.184], [5.979, 4.816, 6.5], [10.334, 9.829, 8.379], [5.356, 10.391, 7.669], [4.13, 4.898, 9.097], [1.809, 9.721, 6.756], [2.445, 4.722, 16.187], [2.188, 4.696, 11.103], [3.577, 0.885, 5.964], [9.509, 0.915, 10.351], [2.215, 6.343, 10.838], [10.119, 8.012, 11.776], [8.545, 7.534, 8.35], [7.547, 5.234, 21.843], [8.977, 3.788, 19.405], [2.295, 6.353, 22.14], [4.213, 6.636, 17.813], [0.914, 3.333, 14.573], [9.297, 1.101, 22.141], [2.402, 6.631, 19.893], [7.545, 7.76, 21.651], [0.524, 9.739, 17.76], [4.045, 3.769, 23.24], [4.037, 2.512, 21.656], [5.796, 7.725, 23.602], [2.295, 1.104, 22.141], [9.283, 9.139, 19.678], [5.797, 6.351, 22.134], [4.044, 9.018, 23.238], [2.298, 4.919, 23.669], [1.808, 2.054, 16.477], [9.298, 1.319, 20.127], [0.542, 7.759, 21.653], [7.717, 7.897, 19.395], [2.411, 0.174, 17.491], [4.155, 2.432, 19.551], [5.798, 4.917, 23.663], [0.543, 2.51, 21.658], [6.0, 3.612, 19.492], [10.176, 2.424, 15.943], [5.796, 1.102, 22.139], [9.296, 2.474, 23.611], [2.293, 7.726, 23.609], [5.795, -0.334, 23.666], [2.296, -0.332, 23.667], [4.045, -0.013, 21.847], [7.545, 2.51, 21.655], [3.726, 4.172, 18.636], [9.515, 5.392, 18.349], [7.575, 2.296, 19.584], [0.304, 2.539, 19.518], [4.145, 7.859, 19.516], [3.207, 7.592, 13.149], [3.382, 10.003, 16.012], [0.545, 9.015, 23.238], [7.546, 9.014, 23.236], [9.296, -0.336, 23.668], [5.783, 1.237, 20.115], [9.72, 0.586, 15.529], [5.709, 6.413, 20.014], [8.857, -0.164, 17.255], [9.331, 6.577, 19.961], [7.546, -0.015, 21.849], [2.333, 5.545, 18.016], [5.675, 5.176, 18.371], [9.295, 7.723, 23.606], [0.576, 8.326, 19.264], [0.84, 4.285, 18.616], [7.547, 3.768, 23.236], [5.882, 8.814, 19.06], [9.295, 4.917, 23.665], [4.19, 1.155, 18.028], [0.546, 3.766, 23.242], [2.183, 1.668, 19.786], [5.795, 2.477, 23.607], [7.25, 10.172, 15.87], [0.546, -0.017, 21.848], [0.548, 5.232, 21.849], [2.294, 2.476, 23.613], [9.298, 6.351, 22.136], [4.037, 7.762, 21.653], [7.492, 6.108, 18.081], [4.045, 5.236, 21.848], [7.411, 1.069, 18.027], [10.069, 1.791, 17.8], [0.582, 6.782, 17.909], [5.611, 1.563, 16.149], [5.077, 4.57, 13.553], [8.177, 2.88, 14.84], [0.808, 2.697, 9.6], [5.807, 0.09, 18.7], [9.143, 4.393, 16.514], [9.653, 3.812, 12.771], [0.801, 3.956, 10.903], [7.23, 5.458, 14.754], [8.367, 8.407, 17.499], [8.023, 0.376, 13.798], [6.742, 7.785, 15.925], [2.66, 9.18, 19.026], [3.979, 9.691, 13.778]]}, "run_times": ["melt and quench of 2 cells with the learned potential PET-MAD, 64 runs (159 atoms): 2,457 to 6,247 s each on 4 vCPUs (AMD EPYC, Intel Xeon).", "r²SCAN relaxation, 128 runs (159 atoms): 148 to 805 s each on 16 vCPUs (AMD EPYC, Intel Xeon).", "HSE06 single point, 4 runs (159 atoms): 485 to 818 s each on 16 vCPUs (AMD EPYC, Intel Xeon)."]}